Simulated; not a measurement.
{"material": "Au(001) on GeO₂(100) (rutile structure)", "family": "metal films on oxides and halides", "design": {"metal": "Au(001)", "substrate": "r-GeO2(100)"}, "interface": "Au(001) on GeO₂(100) (rutile structure)", "metal_structure": "fcc", "model": "A clean film on a clean face, at 0 K. It is strained to a common cell with at least six of its atoms to a layer, and never to a smaller one or a multiple of that, even where the two lattices match, so it usually meets the face at many different sites. The work of adhesion is the work to part them, or twice the metal's surface energy if that is less. The contact angle follows from it by the Young–Dupré equation.", "method": "r²SCAN+rVV10 with PAW at 450 eV, in the DFT code. The learned potential PET-MAD searched for the face's reconstruction and the film's placing, and DFT relaxed the lowest that it found, with the ceramic's lower half held and the film's outer layers rigid. There is no dipole correction. Each material's crystal and surface energy, and an insulator's band edges, were calculated once beforehand, and aren't among this design's timed runs.", "check_against_measurements": {"summary": "The work of adhesion was compared with published wetting, mostly read at second hand (Harding 1970, Ogino 1973, Li 1992, Gladkikh 2015, and others). Nearly all is of liquid drops, whose works were divided by 0.78, the median ratio of the liquids' measured tensions to the calculated surface energies. On 46 pairs, changes were 0.73 J/m² off, against 0.84 for predicting none, but changes of substrate alone were no better than predicting none, and Fe, Co and Ni on silica came out about 1 J/m² too low. So the least change is supported only for a change of metal. A single contact angle, fitted to all pairs, does better, at 0.60. Pairs that reacted in the laboratory were left out, though some are allowed here, such as Ti on MgO. The angle was not scored, and the height and the barrier are unchecked. Three pairs that were found later, on Y₂O₃ and BaTiO₃, were missed by 0.4 to 0.6 J/m², and leave those figures nearly as they are. Only 16 of the listed crystals were compared, so the rest are unchecked, as are films of Sb, Bi and compounds.", "properties": {"work of adhesion": {"bar": "missed, with an error in a change of 0.73 J/m² where at most 0.45 was allowed, and 73% of signs right where 80% were needed", "least_change_taken_as_resolved": "0.8 J/m²"}}, "failed": {"a work of adhesion's change between two substrates": "an error in a change of 0.68 J/m², against a bar of 0.45 and 0.60 for predicting no change"}}, "warnings": ["A barrier below about 1 eV may be no barrier at all, since r²SCAN's Fermi level stops near its own conduction edge, which lies up to 0.8 eV below HSE06's."], "caution": "Some of these results are doubtful; see the notes after them.", "work_of_adhesion_J_per_m2": 0.53, "work_to_part_J_per_m2": 0.53, "work_to_part_before_sides_relax_J_per_m2": 0.55, "work_to_part_by_PET_MAD_J_per_m2": 0.16, "given_back_as_sides_relax_J_per_m2": {"film": 0.01, "ceramic": 0.02}, "contact_angle_degrees": 128, "metal_surface_energy_J_per_m2": 1.39, "ceramic_surface_energy_mean_of_both_faces_J_per_m2": 1.46, "first_layer_above_highest_ceramic_atom_angstrom": 2.4, "first_layer_to_nearest_ceramic_atom": {"Au–O": {"least_angstrom": 2.47, "mean_angstrom": 2.88, "film_atoms": 9, "film_atoms_near_the_least": 5, "near_means_within_angstrom": 0.35}, "Au–Ge": {"least_angstrom": 3.45, "mean_angstrom": 3.72, "film_atoms": 9, "film_atoms_near_the_least": 6, "near_means_within_angstrom": 0.35}}, "in_the_top_angstrom_of_a_cell_of_the_bare_face": "1 O and 1 Ge", "area_angstrom2": 75.7, "film_principal_strains": [0.0684, -0.0635], "angle_as_laid_between_film_shortest_in_plane_bond_and_face_shortest_repeat_degrees": 21.0, "k_mesh": [3, 3, 1], "electron_barrier_with_HSE06_edges_eV": -0.08, "ceramic_HSE06_gap_on_its_mesh_eV": 3.82, "barrier_range_over_the_middle_atoms_eV": 0.07, "barrier_definition": "The bulk's HSE06 conduction edge, lined up on the electrostatic potential at the slab's middle atoms, less the slab's r²SCAN+rVV10 Fermi level. The range is the span of those atoms' line-ups. That span is between single sites of a thin, relaxed slab, and isn't the mean's error. In 173 test designs the innermost atoms alone moved the mean by at most about 0.25 eV.", "bulk_HSE06_and_r2SCAN_edges_seconds_on_16_CPUs": 10, "structure_relaxed_by_PET_MAD": {"cell_angstrom": [[0.0, -8.606, 0.0], [8.795, -2.869, 0.0], [0.0, 0.0, 28.482]], "elements": ["O", "O", "O", "O", "O", "O", "Ge", "Ge", "Ge", "Ge", "Ge", "Ge", "O", "O", "O", "O", "O", "O", "O", "O", "O", "O", "O", "O", "Ge", "Ge", "Ge", "Ge", "Ge", "Ge", "O", "O", "O", "O", "O", "O", "O", "O", "O", "O", "O", "O", "Ge", "Ge", "Ge", "Ge", "Ge", "Ge", "O", "O", "O", "O", "O", "O", "O", "O", "O", "O", "O", "O", "Ge", "Ge", "Ge", "Ge", "Ge", "Ge", "O", "O", "O", "O", "O", "O", "Au", "Au", "Au", "Au", "Au", "Au", "Au", "Au", "Au", "Au", "Au", "Au", "Au", "Au", "Au", "Au", "Au", "Au", "Au", "Au", "Au", "Au", "Au", "Au", "Au", "Au", "Au", "Au", "Au", "Au", "Au", "Au", "Au", "Au", "Au", "Au"], "positions_angstrom": [[1.59, -8.616, 5.5], [1.59, -5.747, 5.5], [5.988, -8.616, 5.5], [1.59, -2.878, 5.5], [5.988, -5.747, 5.5], [5.988, -2.878, 5.5], [2.109, -7.181, 6.474], [2.109, -4.312, 6.474], [6.506, -7.181, 6.474], [2.109, -1.443, 6.474], [6.506, -4.312, 6.474], [6.506, -10.049, 6.474], [3.184, -8.606, 7.255], [3.184, -5.738, 7.255], [7.581, -8.606, 7.255], [3.184, -2.869, 7.255], [7.581, -5.738, 7.255], [7.581, -2.869, 7.255], [0.908, -7.173, 7.864], [0.908, -4.304, 7.864], [5.305, -7.173, 7.864], [0.908, -1.436, 7.864], [5.305, -4.304, 7.864], [5.305, -10.042, 7.864], [4.385, -8.607, 8.679], [4.385, -5.738, 8.679], [8.782, -8.607, 8.679], [4.385, -2.87, 8.679], [8.782, -5.738, 8.679], [8.782, -2.87, 8.679], [3.543, -7.172, 9.542], [3.543, -4.303, 9.542], [7.941, -7.172, 9.542], [3.543, -1.434, 9.542], [7.941, -4.303, 9.542], [7.941, -10.04, 9.542], [1.335, -8.605, 10.077], [1.334, -5.736, 10.077], [5.729, -8.608, 10.076], [1.335, -2.868, 10.077], [5.729, -5.738, 10.077], [5.728, -2.871, 10.079], [2.205, -7.169, 10.887], [2.206, -4.301, 10.887], [6.602, -7.175, 10.883], [2.205, -1.432, 10.887], [6.603, -4.306, 10.886], [6.603, -10.043, 10.884], [3.123, -8.6, 11.735], [3.123, -5.732, 11.735], [7.518, -8.611, 11.726], [3.124, -2.862, 11.734], [7.519, -5.742, 11.725], [7.518, -2.873, 11.729], [1.011, -7.174, 12.35], [1.011, -4.305, 12.349], [5.409, -7.165, 12.348], [1.01, -1.436, 12.349], [5.411, -4.299, 12.358], [5.408, -10.035, 12.353], [4.343, -8.586, 13.086], [4.335, -5.72, 13.098], [8.731, -8.625, 13.086], [4.338, -2.854, 13.093], [8.729, -5.754, 13.086], [8.729, -2.886, 13.095], [3.825, -7.153, 14.111], [3.806, -4.278, 14.104], [8.195, -7.195, 14.088], [3.817, -1.41, 14.108], [8.199, -4.327, 14.094], [8.197, -10.059, 14.093], [1.948, -14.832, 16.811], [2.931, -12.294, 16.779], [3.942, -9.744, 16.734], [4.935, -15.788, 16.766], [5.922, -13.242, 16.808], [6.883, -10.694, 16.795], [7.833, -16.733, 16.79], [0.043, -11.316, 16.816], [1.01, -8.771, 16.822], [0.01, -7.012, 18.851], [1.001, -13.074, 18.851], [2.008, -10.535, 18.839], [2.986, -7.991, 18.825], [3.937, -14.039, 18.832], [4.899, -11.481, 18.822], [5.87, -8.936, 18.821], [6.86, -14.998, 18.85], [7.844, -12.441, 18.86], [1.98, -14.829, 20.932], [2.957, -12.279, 20.932], [3.934, -9.729, 20.932], [4.911, -15.785, 20.932], [5.888, -13.235, 20.932], [6.866, -10.685, 20.932], [7.843, -16.741, 20.932], [0.025, -11.323, 20.932], [1.002, -8.773, 20.932], [0.025, -7.02, 22.982], [1.002, -13.076, 22.982], [1.98, -10.526, 22.982], [2.957, -7.976, 22.982], [3.934, -14.032, 22.982], [4.911, -11.482, 22.982], [5.888, -8.932, 22.982], [6.866, -14.988, 22.982], [7.843, -12.438, 22.982]]}, "structure_relaxed_by_DFT": {"cell_angstrom": [[0.0, -8.606, 0.0], [8.795, -2.869, 0.0], [0.0, 0.0, 28.482]], "elements": ["O", "O", "O", "O", "O", "O", "Ge", "Ge", "Ge", "Ge", "Ge", "Ge", "O", "O", "O", "O", "O", "O", "O", "O", "O", "O", "O", "O", "Ge", "Ge", "Ge", "Ge", "Ge", "Ge", "O", "O", "O", "O", "O", "O", "O", "O", "O", "O", "O", "O", "Ge", "Ge", "Ge", "Ge", "Ge", "Ge", "O", "O", "O", "O", "O", "O", "O", "O", "O", "O", "O", "O", "Ge", "Ge", "Ge", "Ge", "Ge", "Ge", "O", "O", "O", "O", "O", "O", "Au", "Au", "Au", "Au", "Au", "Au", "Au", "Au", "Au", "Au", "Au", "Au", "Au", "Au", "Au", "Au", "Au", "Au", "Au", "Au", "Au", "Au", "Au", "Au", "Au", "Au", "Au", "Au", "Au", "Au", "Au", "Au", "Au", "Au", "Au", "Au"], "positions_angstrom": [[1.59, -8.616, 5.5], [1.59, -5.747, 5.5], [5.988, -8.616, 5.5], [1.59, -2.878, 5.5], [5.988, -5.747, 5.5], [5.988, -2.878, 5.5], [2.109, -7.181, 6.474], [2.109, -4.312, 6.474], [6.506, -7.181, 6.474], [2.109, -1.443, 6.474], [6.506, -4.312, 6.474], [6.506, -10.049, 6.474], [3.184, -8.606, 7.255], [3.184, -5.738, 7.255], [7.581, -8.606, 7.255], [3.184, -2.869, 7.255], [7.581, -5.738, 7.255], [7.581, -2.869, 7.255], [0.908, -7.173, 7.864], [0.908, -4.304, 7.864], [5.305, -7.173, 7.864], [0.908, -1.436, 7.864], [5.305, -4.304, 7.864], [5.305, -10.042, 7.864], [4.385, -8.607, 8.679], [4.385, -5.738, 8.679], [8.782, -8.607, 8.679], [4.385, -2.87, 8.679], [8.782, -5.738, 8.679], [8.782, -2.87, 8.679], [3.543, -7.172, 9.542], [3.543, -4.303, 9.542], [7.941, -7.172, 9.542], [3.543, -1.434, 9.542], [7.941, -4.303, 9.542], [7.941, -10.04, 9.542], [1.329, -8.605, 10.059], [1.331, -5.736, 10.059], [5.726, -8.608, 10.053], [1.33, -2.869, 10.058], [5.726, -5.739, 10.052], [5.727, -2.87, 10.054], [2.191, -7.168, 10.902], [2.193, -4.301, 10.902], [6.588, -7.175, 10.892], [2.188, -1.433, 10.9], [6.59, -4.306, 10.893], [6.592, -10.044, 10.893], [3.113, -8.6, 11.714], [3.115, -5.733, 11.724], [7.512, -8.611, 11.7], [3.115, -2.863, 11.714], [7.509, -5.744, 11.7], [7.512, -2.875, 11.704], [0.993, -7.177, 12.348], [0.993, -4.307, 12.344], [5.39, -7.168, 12.336], [0.994, -1.44, 12.347], [5.387, -4.3, 12.335], [5.393, -10.035, 12.335], [4.328, -8.583, 13.084], [4.326, -5.719, 13.11], [8.712, -8.628, 13.088], [4.334, -2.854, 13.086], [8.707, -5.754, 13.089], [8.706, -2.888, 13.104], [3.769, -7.156, 14.084], [3.771, -4.27, 14.084], [8.122, -7.199, 14.044], [3.76, -1.411, 14.058], [8.11, -4.331, 14.045], [8.113, -10.059, 14.047], [1.844, -14.807, 16.458], [2.813, -12.265, 16.458], [3.916, -9.727, 16.51], [5.066, -15.818, 16.477], [5.983, -13.254, 16.472], [6.795, -10.66, 16.464], [7.816, -16.719, 16.514], [0.079, -11.306, 16.53], [1.069, -8.778, 16.487], [0.01, -7.02, 18.502], [1.009, -13.075, 18.536], [2.011, -10.514, 18.532], [2.976, -7.945, 18.479], [3.93, -14.029, 18.423], [4.905, -11.508, 18.47], [5.879, -8.947, 18.524], [6.866, -14.98, 18.536], [7.842, -12.419, 18.503], [1.982, -14.828, 20.55], [2.96, -12.278, 20.55], [3.937, -9.728, 20.55], [4.914, -15.784, 20.55], [5.892, -13.234, 20.55], [6.869, -10.684, 20.55], [7.846, -16.74, 20.55], [0.028, -11.322, 20.55], [1.005, -8.772, 20.55], [0.028, -7.019, 22.6], [1.005, -13.075, 22.6], [1.982, -10.525, 22.6], [2.96, -7.975, 22.6], [3.937, -14.031, 22.6], [4.914, -11.481, 22.6], [5.892, -8.932, 22.6], [6.869, -14.987, 22.6], [7.846, -12.438, 22.6]]}, "notes_on_the_results": {"known_limit": "The size of a negative barrier is unsure. Such a value says only that this method finds no barrier, with r²SCAN+rVV10's Fermi level above even HSE06's bulk conduction edge. Electrons can then enter the ceramic and bend its bands over 1 to 3 nm, so the value depends on the depth at which it's read, which here is the middle of a thin slab. On TiO₂ and titanates, and less so on NaTaO₃ and WO₃, a negative value may come more from the line-up than from bending, as it depends on which atoms place the edge. Which atoms place the edge correctly wasn't established."}, "run_times": ["search of a film's placings with PET-MAD (108 atoms): 35 s on 16 vCPUs (Intel Xeon).", "r²SCAN+rVV10 relaxation of a slab, 5 runs (36 to 108 atoms): 55 to 389 s each on 16 vCPUs (AMD EPYC, Intel Xeon).", "r²SCAN+rVV10 levels of a slab (108 atoms): 84 s on 16 vCPUs (AMD EPYC)."]}